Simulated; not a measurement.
{"formula": "SrAu2F8", "space_group": "I422", "property": "infrared spectrum", "method": {"name": "r²SCAN, from the harmonic vibrations at Γ and the Born charges", "program": "dft", "known_error": "In our tests of r²SCAN on 200 measured infrared and Raman lines of 41 crystals, half of the frequencies were within 1.6% and nine in ten within 7%, soft ones worst, but no intensity was compared with a measurement."}, "notes": ["By symmetry, the optical modes are 3A1 + 4B1 + 3B2, seen in Raman spectra alone; 4A2, seen in infrared spectra alone; and 8E, seen in both Raman and infrared spectra.", "Only a few kinds of bond are examined in naming a mode's motion, so it may also stretch others.", "The lines are at their harmonic, transverse frequencies. Stability away from Γ wasn't calculated. Intensities are areas, averaged over directions and for a mole of the formula as it's written. A relative one has the largest as 100, and is null where symmetry forbids the line. Brackets give the direction of the field that is absorbed. Only the main shares of the kinetic energy are given.", "The values leave out spin–orbit coupling.", "The remaining notes are on the crystal's structure and ground state.", "In our tests on compounds of Rh, Ir, Pd, Pt or Au with oxygen or a halogen, the gap in r²SCAN was typically 30 to 50% narrower than HSE06's, which may itself be too wide."], "caution": "Some of these results are doubtful; see the notes after them.", "values": {"infrared_active_lines": 12, "strongest_line_cm-1": 576, "its_intensity_km_per_mol": 676, "total_intensity_km_per_mol": 1793, "highest_polar_longitudinal_frequency_cm-1": 633, "lines": [{"frequency_cm-1": 45, "symmetry": "B1", "relative_intensity": null, "raman_active": true, "kinetic_energy": "Au 66%, F 34%", "motion": "shifts AuF₄ groups"}, {"frequency_cm-1": 79, "symmetry": "E (⊥ c)", "relative_intensity": 2, "raman_active": true, "kinetic_energy": "F 51%, Au 39%"}, {"frequency_cm-1": 82, "symmetry": "E (⊥ c)", "relative_intensity": 0, "raman_active": true, "kinetic_energy": "F 64%, Au 36%"}, {"frequency_cm-1": 119, "symmetry": "A2 (∥ c)", "relative_intensity": 7, "raman_active": false, "kinetic_energy": "Sr 58%, F 36%"}, {"frequency_cm-1": 135, "symmetry": "E (⊥ c)", "relative_intensity": 5, "raman_active": true, "kinetic_energy": "Sr 62%, Au 25%"}, {"frequency_cm-1": 140, "symmetry": "B1", "relative_intensity": null, "raman_active": true, "kinetic_energy": "F 91%", "motion": "turns AuF₄ groups"}, {"frequency_cm-1": 160, "symmetry": "E (⊥ c)", "relative_intensity": 8, "raman_active": true, "kinetic_energy": "F 92%", "motion": "turns AuF₄ groups"}, {"frequency_cm-1": 203, "symmetry": "A2 (∥ c)", "relative_intensity": 15, "raman_active": false, "kinetic_energy": "F 67%, Sr 28%", "motion": "turns AuF₄ groups"}, {"frequency_cm-1": 204, "symmetry": "B2", "relative_intensity": null, "raman_active": true, "kinetic_energy": "F 100%", "motion": "bends AuF₄ groups"}, {"frequency_cm-1": 217, "symmetry": "A1", "relative_intensity": null, "raman_active": true, "kinetic_energy": "F 100%", "motion": "bends AuF₄ groups"}, {"frequency_cm-1": 234, "symmetry": "B2", "relative_intensity": null, "raman_active": true, "kinetic_energy": "F 100%", "motion": "bends AuF₄ groups"}, {"frequency_cm-1": 239, "symmetry": "A2 (∥ c)", "relative_intensity": 4, "raman_active": false, "kinetic_energy": "F 91%", "motion": "bends AuF₄ groups"}, {"frequency_cm-1": 249, "symmetry": "E (⊥ c)", "relative_intensity": 15, "raman_active": true, "kinetic_energy": "F 88%", "motion": "bends AuF₄ groups"}, {"frequency_cm-1": 259, "symmetry": "B1", "relative_intensity": null, "raman_active": true, "kinetic_energy": "F 92%", "motion": "bends AuF₄ groups"}, {"frequency_cm-1": 266, "symmetry": "E (⊥ c)", "relative_intensity": 21, "raman_active": true, "kinetic_energy": "F 85%", "motion": "bends AuF₄ groups"}, {"frequency_cm-1": 269, "symmetry": "A1", "relative_intensity": null, "raman_active": true, "kinetic_energy": "F 100%", "motion": "bends AuF₄ groups"}, {"frequency_cm-1": 548, "symmetry": "E (⊥ c)", "relative_intensity": 4, "raman_active": true, "kinetic_energy": "F 100%", "motion": "stretches Au–F antisymmetrically"}, {"frequency_cm-1": 572, "symmetry": "B1", "relative_intensity": null, "raman_active": true, "kinetic_energy": "F 83%, Au 17%", "motion": "stretches Au–F antisymmetrically"}, {"frequency_cm-1": 576, "symmetry": "E (⊥ c)", "relative_intensity": 100, "raman_active": true, "kinetic_energy": "F 83%, Au 17%", "motion": "stretches Au–F antisymmetrically"}, {"frequency_cm-1": 579, "symmetry": "A1", "relative_intensity": null, "raman_active": true, "kinetic_energy": "F 100%", "motion": "stretches Au–F symmetrically"}, {"frequency_cm-1": 580, "symmetry": "A2 (∥ c)", "relative_intensity": 82, "raman_active": false, "kinetic_energy": "F 82%, Au 18%", "motion": "stretches Au–F antisymmetrically"}, {"frequency_cm-1": 582, "symmetry": "B2", "relative_intensity": null, "raman_active": true, "kinetic_energy": "F 100%", "motion": "stretches Au–F symmetrically"}]}, "structure": {"cell": {"a": 5.729, "c": 11.086}, "sites": [["Sr", "2a", 0, 0, 0], ["Au", "4d", 0, 0.5, 0.25], ["F", "16k", 0.164, 0.3244, 0.8726]], "relaxed_in": "r²SCAN", "starting_structure": "a calculated one, made by putting other elements into a structure from the Materials Project or the Crystallography Open Database and relaxing it with the learned potential PET-OMat"}, "ground_state": {"method": "r²SCAN", "program": "dft", "energy_above_hull_meV_per_atom": 7, "magnetic_order": "none"}, "notes_on_the_results": {"notes": ["The second strongest line, at 580 cm⁻¹, is 82% as strong as the strongest, so a small error could make them change places.", "The Born charges, as means over directions and each element's atoms, are 2.70 for Sr, 2.23 for Au and −0.90 for F. A line's dipole needn't follow from the mean Born charges, since their principal values run from 1.35 to 2.89 for Au and from −1.69 to −0.43 for F.", "The remaining notes are on the crystal's structure and ground state.", "The crystal lies 7 meV per atom above another structure of this formula, one built by analogy with a form of BaAu₂F₈, in space group I-4."]}, "run_times": {"this_property": ["r²SCAN DFPT Γ-point phonons, permittivity and Born charges with their ground state (11 atoms, 75 k-points, further k-points of its own for the field's response): 22 s on 16 vCPUs (AMD EPYC)."]}}